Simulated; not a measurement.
{"formula": "NaI", "space_group": "Fm-3m", "property": "Seebeck coefficient against doping and temperature", "of": {"carriers": "electrons"}, "method": {"name": "Boltzmann equation at a constant relaxation time, on r²SCAN's bands with spin–orbit coupling and without rVV10", "program": "The DFT code and BoltzTraP2 26.3.1", "known_error": "In our only tests with gaps over 1 eV in r²SCAN, on three oxides and TiCoSb, whose gaps reach 2.2 eV, it fell short of all 14 measured coefficients, typically by a third."}, "notes": ["BoltzTraP2 interpolated the bands from 60 k-points that symmetry leaves distinct, and misses further points near the edges by about 1 meV.", "Each mass is that of one parabolic band with as many electrons and the same conductivity or Seebeck coefficient.", "While one sign of carrier conducts, the coefficient depends on how the relaxation time changes with energy, and not on its length. The second set of values has scattering in proportion to the density of states, which in doped crystals missed measurements by more, nearly always falling short, and sometimes had the wrong sign.", "The highest power factor is sought among the dopings of 10¹⁷ to 10²¹ per cm³ that give the coefficient the carriers' own sign, and leave the Fermi level within 0.5 eV of the gap.", "Doping only moves the Fermi level in the static crystal's bands, which is crude at 10²¹ per cm³. Phonon drag and polarons are left out, and whether the crystal can be so doped or so heated isn't calculated.", "The remaining notes are on the crystal's structure and ground state.", "The gap of a halide in r²SCAN+rVV10 is typically 25 to 35% too narrow, by our tests.", "With spin–orbit coupling a gap in r²SCAN+rVV10 is usually too narrow, so it needn't be nearer the real one than the gap without."], "caution": "Some of these results are doubtful; see the notes after them.", "values": {"net_doping_per_cm3": [1e+18, 1e+19, 1e+20, 1e+21], "seebeck_coefficient_microvolt_per_K": {"300 K": [-330, -149, -40, null], "600 K": [-420, -229, -79, null], "900 K": [-475, -280, -113, null]}, "seebeck_coefficient_with_scattering_by_density_of_states_microvolt_per_K": {"300 K": [-282, -111, -22, null], "600 K": [-370, -182, -46, null], "900 K": [-422, -229, -69, null]}, "conductivity_over_relaxation_time_1e18_per_ohm_m_s": {"300 K": [0.098, 0.97, 8.7, null], "600 K": [0.095, 0.94, 8.6, null], "900 K": [0.091, 0.9, 8.4, null]}, "fermi_level_above_the_conduction_band_bottom_eV": {"300 K": [-0.03, 0.05, 0.26, null], "600 K": [-0.12, 0.01, 0.25, null], "900 K": [-0.23, -0.04, 0.23, null]}, "conductivity_mass_in_electron_masses": {"300 K": [0.29, 0.29, 0.32, null], "600 K": [0.3, 0.3, 0.33, null], "900 K": [0.31, 0.31, 0.34, null]}, "seebeck_mass_in_electron_masses": {"300 K": [0.28, 0.28, 0.29, null], "600 K": [0.28, 0.28, 0.29, null], "900 K": [0.29, 0.29, 0.3, null]}, "highest_power_factor_over_relaxation_time_1e10_W_per_m_K2_s": {"300 K": 2.2, "600 K": 6.0, "900 K": 11}, "doping_at_that_power_factor_per_cm3": {"300 K": 1e+19, "600 K": 4e+19, "900 K": 7e+19}, "seebeck_coefficient_at_that_power_factor_microvolt_per_K": {"300 K": -131, "600 K": -136, "900 K": -131}, "gap_of_these_bands_eV": 4.21}, "structure": {"cell": {"a": 6.396}, "sites": [["Na", "4a", 0, 0, 0], ["I", "4b", 0.5, 0.5, 0.5]], "relaxed_in": "r²SCAN+rVV10", "starting_structure": "a measured one from the Crystallography Open Database"}, "ground_state": {"method": "r²SCAN+rVV10", "program": "dft", "energy_above_hull_meV_per_atom": 0, "magnetic_order": "none"}, "notes_on_the_results": {"notes": ["The bands have a gap of 4.21 eV, against a gap of 4.54 eV without spin–orbit coupling.", "Within 0.3 eV of their bottom, the conduction bands have minima at Γ (one valley).", "A null Seebeck coefficient at one doping is where the Fermi level would lie over 0.5 eV beyond the gap, which wasn't calculated."]}, "run_times": {"this_property": ["r²SCAN single point, 2 runs (2 atoms): 3 s (5×5×5 k-mesh) and 4 s (8×8×8 k-mesh) on 4 vCPUs (AMD EPYC).", "r²SCAN single point with band energies, 2 runs (2 atoms, 5×5×5 k-mesh): 3 s (bands at 47 k-points) and 4 s (bands at 2 k-points) on 4 vCPUs (AMD EPYC).", "r²SCAN+SOC single point with band energies, 3 runs (2 atoms, 5×5×5 k-mesh): from 5 s (bands at 10 k-points) to 7 s (bands at 49 k-points) on 4 vCPUs (AMD EPYC), summing to 18 s.", "BoltzTraP2, band interpolation and Boltzmann transport (2 atoms, 4 bands, 60 irreducible k-points): 6 s on 4 vCPUs (AMD EPYC).", "BoltzTraP2, band interpolation and search for valleys (2 atoms, 4 bands, 60 irreducible k-points): 3 s on 4 vCPUs (AMD EPYC).", "Together these used 2.7 vCPU-minutes."]}}